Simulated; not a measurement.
{"formula": "Cs4SrNp3O12", "space_group": "Im-3m", "property": "relaxed structure and formation energy", "method": {"name": "r²SCAN", "program": "dft", "known_error": "On compounds of Pa to Cm in our tests, with or without rVV10, it missed over 50 measured formation enthalpies by 0.07 to 0.08 eV per atom and 147 volumes by 2.2% on average."}, "notes": ["A learned potential took the relaxation's first steps, and DFT finished it. No distortion of lower symmetry was looked for, except any that an order of spins or orbitals brings, so the crystal may be unstable against one.", "The values with spin–orbit coupling rest on a further run, with no atom moved and the spins started along c. All the others leave it out. With Pa to Cm we haven't tested the coupling's effect on the formation energy against measurement, and it can differ much between functionals and between programs.", "The hull is built from a list of measured and predicted phases of these elements, in the same method. Most of those were relaxed by a learned potential and then loosely by DFT, which in a few left the potential's cell as it was.", "In our tests the cohesive energies of Th to Cm missed by up to 1 eV per atom.", "A label such as O1 counts that element's sites, in the structure's order.", "The formation energy is relative to bcc Cs, fcc Sr (ferromagnetic in r²SCAN, unlike the real metal; the moments lower that metal by about 8 meV per Sr atom), α-Np and O₂ molecules.", "Our list of phases has no other structure of this formula, so none was compared.", "A partly filled 5f shell has several states in r²SCAN, and a calculation can end in one that is up to 0.1 eV per atom above the lowest, with another gap and another ranking of the magnetic orders.", "The moments on neptunium are the spins alone, without the orbital moment, which opposes the spin and is usually as large or larger. The real moments on neptunium, and their order, may be quite different, or they may vanish.", "Neptunium has no stable isotope, so this crystal is radioactive.", "Its gap is called direct or indirect in the zone of the magnetic cell, which is twice as large as the crystal's primitive cell and folds its bands. r²SCAN puts the filled 5f levels of neptunium too high and the empty ones too low, so the real gap may be much wider than r²SCAN's, as it was by 1.5 to 2 eV in our tests of three dioxides.", "With spin–orbit coupling a gap in r²SCAN is usually too narrow, so it needn't be nearer the real one than the gap without.", "r²SCAN can choose the wrong magnetic order, or give one to a crystal that really has none."], "caution": "Some of these results are doubtful; see the notes after them.", "values": {"formation_energy_eV_per_atom": -2.844, "energy_above_hull_meV_per_atom": 30, "cohesive_energy_eV_per_atom": 5.43, "band_gap_eV": 1.71, "gap_is_direct": true, "least_direct_gap_eV": 1.71, "density_g_per_cm3": 7.29, "volume_Å3_per_atom": 17.35, "magnetic_order": "antiferromagnetic", "kind_of_order_is_decided_in_this_method": true, "net_moment_μB_per_formula_unit": 0.0, "formation_energy_with_spin_orbit_eV_per_atom": -2.876, "band_gap_with_spin_orbit_eV": 1.16, "dimensions_of_bonding": 3, "is_polar": false, "nearest_neighbours_Å": {"Np–O": 1.91, "Sr–O": 2.52, "Cs–O": 3.13}, "neighbours": {"Cs": "12 O (6 at 3.13 and 6 at 3.15 Å) [CsO₁₂ cuboctahedron]", "Sr": "6 O at 2.52 Å [SrO₆ octahedron]", "Np": "6 O (2 at 1.91 and 4 at 2.21 Å, the nearest two 180° apart) [NpO₆ octahedron, uneven bonds]", "O1": "2 Np at 2.21 Å (180° apart) and 4 Cs at 3.13 Å", "O2": "1 Np at 1.91 Å, 1 Sr at 2.52 Å and 4 Cs at 3.15 Å"}, "shortest_distances_of_other_pairs_Å": {"Cs–Sr": 3.83, "Cs–Np": 3.83}, "lowest_mixture_of_other_formulas": [{"formula": "Cs2NpO4", "space_group": "I4/mmm", "share_of_atoms": 0.7, "formation_energy_eV_per_atom": -2.701, "structure_is_from": "the Materials Project"}, {"formula": "SrNpO4", "space_group": "Pbcm", "share_of_atoms": 0.3, "formation_energy_eV_per_atom": -3.276, "structure_is_by_analogy": true}], "energy_above_that_mixture_meV_per_atom": 30}, "structure": {"cell": {"a": 8.853}, "sites": [["Cs", "8c", 0.25, 0.25, 0.25], ["Sr", "2a", 0, 0, 0], ["Np", "6b", 0, 0.5, 0.5], ["O", "12d", 0.25, 0, 0.5], ["O", "12e", 0.2848, 0, 0]], "relaxed_in": "r²SCAN", "before_relaxation": {"source": "a calculated one from the Alexandria database", "space_group": "Im-3m", "cell": {"a": 8.932}, "sites": [["Cs", "8c", 0.25, 0.25, 0.25], ["Sr", "2a", 0, 0, 0], ["Np", "6b", 0, 0.5, 0.5], ["O", "12d", 0.25, 0, 0.5], ["O", "12e", 0.2841, 0, 0]]}}, "notes_on_the_results": {"notes": ["Through its 6 O, Sr shares corners with 6 Np. Through its 6 O, Np shares corners with 2 Sr and 4 Np (Np–O–Np 180°). That count leaves out Cs.", "Its band edges weren't searched for again with spin–orbit coupling, so its gap with that may be too wide."]}, "run_times": {"relaxation_and_ground_state": ["The learned potential PET-OMat, first guess at the structure, which DFT may not use (20 atoms): 9 s on 4 vCPUs (AMD EPYC).", "r²SCAN single point, 9 runs: from 12 s (20 atoms, 3×3×3 k-mesh, light settings) to 85 s (20 atoms, 108 k-points, spin-polarised) on 4 vCPUs (Intel Xeon), summing to 6.7 min.", "r²SCAN single point, 5 runs (spin-polarised): from 14 s (20 atoms, 3×3×3 k-mesh, light settings) to 41 s (40 atoms, 16 k-points, light settings) on 16 vCPUs (Intel Xeon), summing to 2.4 min.", "r²SCAN relaxation (20 atoms, 3×3×3 k-mesh, spin-polarised, 6 steps): 25 s on 16 vCPUs (Intel Xeon).", "r²SCAN single point with band energies, 3 runs (40 atoms, spin-polarised): from 73 s (3×3×3 k-mesh, bands at 8 k-points) to 79 s (54 k-points, bands at 27 k-points) on 16 vCPUs (Intel Xeon), summing to 3.8 min.", "r²SCAN+SOC single point with band energies (40 atoms, 3×3×3 k-mesh, bands at 8 k-points): 8.4 min on 16 vCPUs (Intel Xeon).", "Together these used 4.4 vCPU-hours."]}}